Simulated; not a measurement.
{"material": "amorphous Ge₃₆Si₁₇As₁₆Te₃₁", "nominal_atomic_percent": {"As": 16.0, "Ge": 36.0, "Si": 17.0, "Te": 31.0}, "how_its_cells_were_made": "A learned potential (a NEP) cooled 6 melts of about 100 atoms (starting temperature 1200 K) at 0.7 K/ps, under 0.3 GPa, and another, PET-MAD, annealed them. VASP, in r²SCAN+rVV10 without spin, then relaxed each glass's atoms and volume at 0 K. The melts were cooled under a load, which was chosen to bring six trial glasses near their measured densities. So fast a quench leaves more disorder than a real glass has, and the composition may really crystallise or unmix.", "cell": "Number 2 of 6. One cell's values scatter about the glass's.", "atoms_in_the_cell": {"As": 16, "Ge": 36, "Si": 17, "Te": 31}, "structure": {"method": "A learned potential's quench, last relaxed in r²SCAN+rVV10 by our DFT code.", "cubic_cell_side_angstrom": 14.215, "positions_angstrom": {"As": [[7.6, 5.48, 14.03], [8.94, 12.18, 3.74], [2.81, 11.01, 12.38], [12.48, 0.91, 7.63], [11.26, 13.21, 0.68], [6.02, 12.85, 13.27], [13.27, 10.55, 3.44], [6.76, 7.61, 10.37], [6.74, 5.82, 7.69], [4.09, 9.55, 8.88], [11.01, 8.19, 10.39], [14.07, 5.78, 8.41], [12.31, 4.82, 7.0], [9.52, 10.95, 12.72], [2.36, 4.54, 2.7], [6.39, 11.67, 1.17]], "Ge": [[13.21, 0.38, 1.68], [8.73, 1.92, 10.35], [7.64, 13.61, 2.17], [0.91, 9.51, 6.5], [10.4, 10.49, 7.09], [3.87, 1.62, 4.19], [5.54, 4.05, 8.9], [2.18, 2.85, 7.5], [5.74, 11.12, 9.8], [2.58, 9.27, 2.98], [0.98, 5.98, 1.09], [9.14, 0.06, 0.18], [11.9, 11.41, 5.31], [6.5, 2.73, 10.73], [9.69, 10.23, 10.41], [5.95, 4.07, 12.77], [0.22, 12.19, 1.38], [6.29, 13.39, 9.23], [0.58, 1.23, 6.59], [9.05, 6.69, 10.58], [9.44, 3.06, 8.37], [10.28, 11.35, 1.88], [8.57, 13.7, 10.15], [6.47, 0.88, 3.88], [6.79, 2.87, 2.45], [11.84, 9.48, 1.79], [3.99, 5.64, 12.27], [3.25, 8.29, 12.58], [8.42, 10.39, 0.69], [2.58, 1.82, 13.71], [11.88, 12.09, 12.74], [7.42, 4.61, 5.67], [10.35, 12.22, 9.07], [11.47, 8.42, 7.95], [1.54, 5.08, 6.79], [10.75, 7.16, 1.92]], "Si": [[8.88, 5.39, 8.58], [9.9, 2.3, 14.07], [8.63, 3.76, 1.21], [5.12, 11.03, 12.07], [10.49, 6.34, 7.19], [2.37, 10.64, 10.08], [3.42, 12.53, 6.88], [9.42, 5.39, 12.54], [10.06, 3.18, 11.92], [3.6, 5.01, 9.9], [0.83, 4.77, 4.52], [13.9, 8.14, 8.05], [0.49, 8.87, 4.23], [3.23, 10.19, 6.72], [11.83, 3.04, 8.53], [8.29, 12.97, 12.49], [7.57, 9.67, 9.44]], "Te": [[4.67, 2.41, 7.02], [4.79, 0.75, 10.61], [10.58, 4.05, 2.9], [5.4, 2.21, 0.32], [5.88, 13.09, 6.65], [10.82, 13.72, 4.72], [0.26, 9.24, 10.3], [3.34, 7.5, 1.09], [13.6, 2.65, 4.69], [8.18, 8.19, 1.94], [2.22, 13.01, 9.08], [13.44, 10.16, 13.97], [2.18, 13.76, 4.99], [1.74, 4.46, 13.16], [12.42, 3.48, 10.99], [4.5, 9.08, 4.8], [12.42, 13.67, 9.88], [1.89, 3.13, 10.03], [2.78, 11.63, 1.95], [0.32, 0.0, 13.48], [12.23, 2.86, 0.77], [13.4, 6.7, 4.04], [9.31, 6.27, 4.91], [6.03, 8.66, 12.76], [1.84, 2.02, 2.12], [7.95, 9.47, 6.95], [5.72, 4.89, 3.75], [11.38, 6.66, 13.55], [13.82, 11.73, 7.01], [8.36, 2.18, 6.11], [3.24, 6.67, 7.9]]}}, "density": {"method": "The volume that VASP's r²SCAN+rVV10 gave after the learned potential's quench.", "known_error": "It was about 4% under the measured density in 32 chalcogenide glasses and films.", "g_per_cm3": 4.77}, "thermal_conductivity": {"method": "Calculated by the harmonic theory of Allen and Feldman, in r²SCAN+rVV10 without spin, by our plane-wave PAW DFT code. That relaxed the cell's atoms again at its volume, to 0.003 eV/Å, and found its force constants by perturbation theory, at 300 eV and Γ. They were interpolated to 4×4×4 wavevectors. The long-ranged forces of the Born charges are left out in this cell, where the filled and empty levels at that k-point, which may be a defect's, lie within 0.5 eV, and the levels there are smeared by 0.05 eV. A mode's diffusivity sums its couplings to the others by the heat flux, and we gave that sum's delta function a Gaussian's standard deviation of 0.46 meV, which is four spacings of the lower half of the modes. The modes have Bose–Einstein statistics, and the structure is frozen at every temperature. Anharmonicity, the long free paths of sound waves, any electrons' heat and a film's interfaces are left out.", "known_error": "It usually reads low, and it failed its check on changes. For about 35 chalcogenide glasses and films at room temperature, it gave a median of about 0.75 of the measured value, and 0.6 to 1.15 for eight in ten. Most bulk selenides read about 0.7, as did Ge₂Sb₂Te₅, the best-measured film, while one laboratory's films and two Te-rich glasses mostly read high. It followed the changes among bulk Ge–Ga–Se glasses, but among like tellurides it did worse than assuming none. Other temperatures are unchecked, and many such glasses soften or crystallise below 600 K.", "at_300_k_w_per_m_k": 0.162, "along_x_y_and_z_at_300_k_w_per_m_k": [0.153, 0.167, 0.167], "by_temperature_w_per_m_k": {"100 K": 0.145, "150 K": 0.155, "200 K": 0.159, "250 K": 0.161, "300 K": 0.162, "400 K": 0.163, "500 K": 0.164, "600 K": 0.164}}, "run_times": ["r²SCAN+rVV10 relaxation, perturbation theory and Allen–Feldman sums in our DFT code (100 atoms): 716 s on 16 vCPUs (AMD EPYC)."]}